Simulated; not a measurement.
{"formula": "Mn6TaO12", "space_group": "R-3", "property": "relaxed structure and formation energy", "method": {"name": "r²SCAN+U (U = 1.7 eV on Mn)", "program": "dft", "known_error": "On oxides and halides with a U in our tests, it missed measured formation enthalpies by 0.03 eV per atom and volumes by 1% on average. Its competing phases and elements may have used any of our builds. Put on one zero, their energies agreed within 0.13 meV per atom in nine of ten, but about one magnetic run in fifty ended in another state."}, "notes": ["A learned potential took the relaxation's first steps, and DFT finished it. No distortion of lower symmetry was looked for, except any that an order of spins or orbitals brings, so the crystal may be unstable against one.", "The values with spin–orbit coupling rest on a further run, with no atom moved and the spins started along c. All the others leave it out.", "The hull is built from a list of measured and predicted phases of these elements, in the same method. Most of those were relaxed by a learned potential and then loosely by DFT, which in a few left the potential's cell as it was.", "The energies of the metals with a U, and of O₂, F₂ and Cl₂, each have a shift that is fitted to measured formation enthalpies.", "The states at the Fermi level are averaged over about 0.1 eV.", "A label such as Mn1 counts that element's sites, in the structure's order.", "The formation energy is relative to Mn's fitted energy, bcc Ta and O₂'s fitted energy.", "Our list of phases has no other structure of this formula, so none was compared.", "r²SCAN+U can choose the wrong magnetic order, or give one to a crystal that really has none.", "With a U, an order of the d orbitals can distort a crystal far more than it really does."], "caution": "Some of these results are doubtful; see the notes after them.", "structure": {"cell": {"a": 8.824, "c": 17.951}, "sites": [["Mn", "18f", 0.0072, 0.7689, 0.4328], ["Mn", "18f", 0.0583, 0.8025, 0.9077], ["Ta", "6c", 0, 0, 0.2761], ["O", "18f", 0.0027, 0.1892, 0.67], ["O", "18f", 0.0145, 0.2362, 0.4557], ["O", "18f", 0.0461, 0.8445, 0.0743], ["O", "18f", 0.0548, 0.8484, 0.7921]], "relaxed_in": "r²SCAN+U (U = 1.7 eV on Mn)", "before_relaxation": {"source": "a calculated one from the Alexandria database", "space_group": "R-3", "cell": {"a": 9.206, "c": 8.397}, "sites": [["Mn", "18f", 0.0333, 0.2524, 0.6454], ["Ta", "3a", 0, 0, 0], ["O", "18f", 0.0102, 0.2148, 0.393], ["O", "18f", 0.0124, 0.1859, 0.87]]}}, "values": {"formation_energy_eV_per_atom": -2.144, "energy_above_hull_meV_per_atom": 65, "band_gap_eV": 0.0, "states_at_fermi_level_per_eV_per_atom": 0.19, "unenhanced_sommerfeld_coefficient_mJ_per_K2_per_mol_of_atoms": 0.45, "density_g_per_cm3": 5.78, "volume_Å3_per_atom": 10.62, "magnetic_order": "ferromagnetic", "kind_of_order_is_decided_in_this_method": false, "net_moment_μB_per_formula_unit": 23.0, "formation_energy_with_spin_orbit_eV_per_atom": -2.143, "band_gap_with_spin_orbit_eV": 0.0, "states_at_fermi_level_with_spin_orbit_per_eV_per_atom": 0.19, "dimensions_of_bonding": 3, "is_polar": false, "nearest_neighbours_Å": {"Mn–O": 1.89, "Ta–O": 1.92}, "neighbours": {"Mn1 and Mn2": "6 O at 1.89 to 2.34 Å", "Ta": "6 O (3 at 1.92 and 3 at 2.04 Å) [TaO₆ octahedron, angles 79 to 97°]", "O1": "2 Mn at 1.89 and 2.34 Å and 1 Ta at 1.92 Å", "O2": "4 Mn at 1.95 to 2.23 Å", "O3": "3 Mn (2 at 1.90 and 1 at 1.94 Å)", "O4": "3 Mn (1 at 1.97, 1 at 2.12 and 1 at 2.17 Å) and 1 Ta at 2.04 Å"}, "shortest_distances_of_other_pairs_Å": {"Mn–Mn": 3.03, "Mn–Ta": 3.26}, "lowest_mixture_of_other_formulas": [{"formula": "Mn5O8", "space_group": "C2/m", "share_of_atoms": 0.684, "formation_energy_eV_per_atom": -1.976, "structure_is_from": "the Materials Project"}, {"formula": "MnTaO4", "space_group": "P-1", "share_of_atoms": 0.316, "formation_energy_eV_per_atom": -2.714, "structure_is_from": "the Materials Project"}], "energy_above_that_mixture_meV_per_atom": 65}, "notes_on_the_results": {"notes": ["The crystal's relaxation began in space group R-3 with 19 atoms in the primitive cell, and didn't keep that symmetry.", "Through its 6 O, Mn1 shares edges with 5 Mn, and corners with 4 Mn (Mn–O–Mn 118 to 132°) and 2 Ta. Through its 6 O, Mn2 shares edges with 4 Mn and 1 Ta, and corners with 4 Mn (Mn–O–Mn 124 to 138°) and 1 Ta. Through its 6 O, Ta shares edges with 3 Mn, and corners with 9 Mn.", "Occupations of the d shells' natural orbitals, out of 1 for each spin, with U = 1.7 eV on Mn: Mn1, majority 0.99 × 3, 0.95, 0.51 and minority 0.24, 0.14, 0.08, 0.07, 0.06; Mn2, majority 0.99 × 3, 0.89, 0.52 and minority 0.25, 0.14, 0.08, 0.07 × 2.", "The electrons with a U may settle in several states, and this is the lowest that a search found in this cell. The orbitals with a U have less symmetry than the starting structure, and the atoms were free to follow.", "Any gap is under 0.05 eV. Its Fermi level lies about 0.2 eV below a gap of about 0.6 eV, with 2 holes between them for every 38 atoms.", "With spin–orbit coupling any gap is at most 0.02 eV.", "The crystal comes out as a metal with its U, which suits insulators: a U favours moments, and an order of charges or orbitals that would open a gap can be missed."]}, "run_times": {"relaxation_and_ground_state": ["The learned potential PET-OMat, first guess at the structure, which DFT may not use (19 atoms): 10 s on 4 vCPUs (AMD EPYC).", "r²SCAN+U single point, 2 runs (19 atoms, 54 k-points, spin-polarised): 14 to 16 s each on 4 vCPUs (AMD EPYC).", "r²SCAN+U single point, 37 runs (spin-polarised): from 9 s (19 atoms, 196 k-points, light settings) to 3.4 min (76 atoms, 196 k-points) on 16 vCPUs (AMD EPYC), summing to 24 min.", "r²SCAN+U search for the lowest filling of the orbitals, 2 runs (spin-polarised, light settings): 15 s (19 atoms, 3×3×3 k-mesh) and 72 s (76 atoms, 4 k-points) on 4 vCPUs (AMD EPYC).", "r²SCAN+U relaxation, 11 runs (spin-polarised): from 15 s (19 atoms, 176 k-points, 2 steps) to 5.1 min (38 atoms, 112 k-points, 22 steps) on 16 vCPUs (AMD EPYC), summing to 20 min.", "r²SCAN+U single point with band energies, 2 runs (38 atoms, 324 k-points, spin-polarised): 80 s (bands at 22 k-points) and 2.4 min (bands at 115 k-points) on 16 vCPUs (AMD EPYC).", "r²SCAN+U single point with density of states (38 atoms, 50 k-points, 400-point k-mesh for the density of states, spin-polarised): 86 s on 16 vCPUs (AMD EPYC).", "r²SCAN+U+SOC single point with density of states (38 atoms, 50 k-points, 400-point k-mesh for the density of states): 16 min on 16 vCPUs (AMD EPYC).", "r²SCAN+U+SOC single point with band energies (38 atoms, 50 k-points, bands at 18 k-points): 78 s on 16 vCPUs (AMD EPYC).", "Together these used 18 vCPU-hours."]}}